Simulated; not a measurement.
{"title": "First ligand exchange, on β-Si₃N₄(0001) with 6.0 NH₂ and 6.0 NH per nm²: MoCl₅ binds at N–H and loses Cl as HCl", "sort": "first ligand exchange", "process": "Steps of this sort occur in a precursor's half-cycle of atomic layer deposition. These molecules and this surface are one of many combinations that were calculated for comparison, and need not be a working process.", "equation": "N–H* + MoCl₅ → N–MoCl₄* + HCl", "notation": "A star marks what is bound to the surface.", "surface": "β-Si₃N₄(0001) with 6.0 NH₂ and 6.0 NH per nm²", "molecules": ["MoCl₅, molybdenum pentachloride", "HCl, hydrogen chloride"], "series": [{"series": "on several surfaces: MoCl₅ binds at X–H and loses Cl as HCl", "what_changes": "the surface", "here": "β-Si₃N₄(0001) with 6.0 NH₂ and 6.0 NH per nm²"}, {"series": "on β-Si₃N₄(0001) with 6.0 NH₂ and 6.0 NH per nm²: MCl₅ binds at N–H and loses Cl as HCl", "what_changes": "the central atom M", "here": "Mo"}, {"series": "on β-Si₃N₄(0001) with 6.0 NH₂ and 6.0 NH per nm²: a precursor of Mo binds at N–H and loses Cl as HCl", "what_changes": "the rest of the precursor", "here": "MoCl₅"}], "method": {"slab": "The slab was cut from the bulk crystal, with five atomic planes. Its lowest layers are held at the bulk's places, and their cut bonds are capped with H. Its top was annealed with the learned potential PET-MAD-S 1.6, and r²SCAN+rVV10 then chose among several forms. The cell has r²SCAN+rVV10's own lattice constants. The crystal's own narrow channels run straight through the slab, to its held back. For this record DFT relaxed all but the 60 held atoms of the slab's 159 (Si₄₅N₆₉H₄₅), in a periodic cell of 13.16 by 13.16 Å at 120° (1.50 nm²) that is 25 Å high.", "dft": "Plane-wave PAW DFT in our DFT code, with a cutoff of 510 eV (around which the plane waves fade out), the Γ point alone, Gaussian smearing of 0.01 eV and a dipole correction. Each gas is one molecule in a box, at the same cutoff. Structures were converged on r²SCAN+rVV10's own forces, to 0.03 eV/Å unless a doubt says otherwise, by our optimiser, in which a learned potential only chooses the next point. Each energy is then a single point with a search for lower electronic states, magnetic ones included. The values in HSE06-D3(BJ), rev-vdW-DF2 and RPBE are such single points on r²SCAN+rVV10's structures, and not those methods' own minima or saddles. RPBE has no dispersion term, so can put a state that dispersion binds, as it does a large adsorbed molecule, far too high.", "search": "Paths were searched with the potential PET-MAD (PET-MAD-S 1.6, learned from r²SCAN without spin), with D3(BJ) added. From 26 choices of reacting atoms it relaxed 220 poses with the bonds half made, tried to climb from 35 of them to saddles, and drove the bonds from 20 other starts, and found 38 paths, repeats included. The choices were of these sorts: at an NH₂ bonded to one Si, with that group's own hydrogen; at an NH₂ bonded to one Si, with the proton brought to an NH bonded to two Si; at an NH₂ bonded to one Si, with the proton brought to an NH₂ bonded to one Si; at an NH bonded to two Si, with that group's own hydrogen; at an NH bonded to two Si, with the proton brought to an NH₂ bonded to one Si; at an NH bonded to two Si, with the proton brought to an NH bonded to two Si; at an NH bonded to two Si, with that group's own hydrogen, from a start that also touches an NH₂ bonded to one Si; at an NH₂ bonded to one Si, with that group's own hydrogen, from a start that also touches an NH bonded to two Si; and 1 more. A second learned potential made 178 further searches for saddles and relaxed 200 poses of the adsorbed gas. The path that is given began as the second potential's proposal. 9 of the lowest paths were then tried in DFT. The record gives one that runs downhill from the gas if there is one, and otherwise the lowest, preferring those without side reactions. Each saddle has a negative curvature in DFT, and was followed down on both sides. A lower path, or another reaction altogether, may exist. Any barrier between the gas and the path's start wasn't searched for in DFT.", "clusters": "A value “on a cluster” is the slab's in HSE06-D3(BJ), plus the named method's less HSE06-D3(BJ)'s on H15Cl5MoN5Si4, which is cut from each structure around the reacting atoms, with H on its 10 cut bonds. A gas is its own cluster. Those runs are our DFT code's, all-electron and scalar-relativistic, with the functionals in x2c-TZVPPall with added diffuse functions, and with no counterpoise correction. Whatever the cluster leaves out, such as most of a molecule's binding by dispersion, stays the hybrid's. As a test of the cut, the change from r²SCAN+rVV10 to HSE06-D3(BJ) in the barrier differs by 0.15 eV between cluster and slab, or 35% of that value.", "zero_point_terms": "They are harmonic, from the vibrations of 14 atoms at and around the reacting bonds, with all the others held. Each is for r²SCAN+rVV10's own states, and needn't suit a method whose value is between others.", "warnings": "The optimiser's points go through the program's interface for dynamics, which can warn of a trajectory's energy whenever the search jumps to an unrelated structure. A real change of electronic state at a given structure shows against its single point, and is then listed as a doubt."}, "known_errors": ["This sort of step missed our check against measurements. Against 4 measured apparent activation energies, of silanes with silica's OH and of water with Al–CH₃, with zero-point terms added, r²SCAN+rVV10 was off by 0.27 eV on average (31% of their mean size), and too low in 2. On the same structures the error was 0.26 eV (30%) in HSE06-D3(BJ), 0.28 eV (33%) in rev-vdW-DF2, 0.48 eV (56%) in RPBE. Of 5 differences over 0.3 eV between those cases, r²SCAN+rVV10 had the right sign in 3, and was off by 0.45 eV (55%) on average. One reference was measured in supercritical CO₂, and one is our slope through two measured rates. No barrier of a metal precursor, or on a nitride, was checked. As a rough test of energies, one molecule's ligand exchanges in r²SCAN+rVV10 released this share of a whole cycle's measured heat, which includes the film's condensation: 72% for Al₂O₃.", "In 97 random steps of this kind, searched with one potential, a second search with twice the tries found a path more than 0.1 eV lower, or one with no barrier, in 16, where barriers averaged 0.9 eV. Three slower ones hadn't ended, and neither search can find a mechanism that wasn't among its routes.", "On our structures, mostly of non-metals, VASP's single points repeated 133 of r²SCAN+rVV10's barriers to 0.008 eV on average (1% of their mean size), and 159 reaction energies to 0.012 eV (1%). A finer k-mesh moved such values by under 0.01 eV on average (under 1%), and by 0.17 eV at most.", "Energies are electronic ones, extrapolated to no smearing, with no zero-point, thermal or entropy terms and no spin–orbit coupling. They hold for this slab and coverage, and the slab's size wasn't varied for this case."], "doubts": ["Some of these results are doubtful; see the notes after them."], "reacting_bonds": {"site_and_mechanism": "at an NH₂ bonded to one Si, with the proton brought to an NH bonded to two Si (as the search began, since a pair that it drew together doesn't meet on the path)", "bonds_to_form": ["Mo160–N134"], "bonds_to_break": ["N134–H137", "Mo160–Cl161"], "pairs_that_the_search_drew_together": ["H137–Cl161", "H137–N104"]}, "outcome": "Two saddles were found on the path.", "values": [{"quantity": "barrier", "definition": "The energy of saddle 2 less that of the path's start. It's the path's largest rise from a minimum to a later saddle. In HSE06-D3(BJ) and ωB97M-V on a cluster, another of the path's saddles or minima gives a larger value, which is the one given.", "eV": {"r²SCAN+rVV10": 0.42, "HSE06-D3(BJ)": 0.29, "rev-vdW-DF2": 0.48, "RPBE": 0.65, "ωB97M-V on a cluster": 0.39}, "agreement": "The slab's 3 methods with dispersion span 0.19 eV, or 45% of r²SCAN+rVV10's value.", "zero_point_term_to_add_eV": {"r²SCAN+rVV10": -0.05}}, {"quantity": "saddle's energy from the gas", "definition": "The energy of saddle 2 less that of the reactants apart. It's negative where the saddle lies below the gas's level. In HSE06-D3(BJ) and ωB97M-V on a cluster, another of the path's saddles or minima gives a larger value, which is the one given.", "eV": {"r²SCAN+rVV10": -1.08, "HSE06-D3(BJ)": -1.29, "rev-vdW-DF2": -0.83, "RPBE": 0.6, "ωB97M-V on a cluster": -1.06}, "agreement": "The slab's 3 methods with dispersion agree on the sign, and span 0.46 eV, or 43% of r²SCAN+rVV10's value. RPBE, without dispersion, has the opposite sign to r²SCAN+rVV10.", "zero_point_term_to_add_eV": {"r²SCAN+rVV10": 0.0}}, {"quantity": "reverse barrier", "definition": "The energy of saddle 1 less that of intermediate 1. It's the largest such rise on the way back from the path's end.", "eV": {"r²SCAN+rVV10": 0.28, "HSE06-D3(BJ)": 0.35, "rev-vdW-DF2": 0.23, "RPBE": 0.25, "ωB97M-V on a cluster": 0.47}, "agreement": "The slab's 3 methods with dispersion span 0.12 eV, or 43% of r²SCAN+rVV10's value.", "zero_point_term_to_add_eV": {"r²SCAN+rVV10": -0.11}}, {"quantity": "adsorption energy", "definition": "The energy of the path's start less that of the reactants apart. It's negative where the gas binds, before it reacts. Only places near the reacting sites were searched.", "eV": {"r²SCAN+rVV10": -1.5, "HSE06-D3(BJ)": -1.53, "rev-vdW-DF2": -1.31, "RPBE": -0.05, "ωB97M-V on a cluster": -1.45}, "agreement": "The slab's 3 methods with dispersion agree on the sign, and span 0.22 eV, or 15% of r²SCAN+rVV10's value. RPBE, without dispersion, has the same sign as r²SCAN+rVV10.", "zero_point_term_to_add_eV": {"r²SCAN+rVV10": 0.04}}, {"quantity": "reaction energy", "definition": "The energy of the products apart less that of the reactants apart. It's negative where the step releases energy. The surface after was relaxed from this path's end, and may not be in its lowest form.", "eV": {"r²SCAN+rVV10": -1.8, "HSE06-D3(BJ)": -2.26, "rev-vdW-DF2": -1.6, "RPBE": -0.77, "ωB97M-V on a cluster": -2.34}, "agreement": "The slab's 3 methods with dispersion agree on the sign, and span 0.66 eV, or 37% of r²SCAN+rVV10's value. RPBE, without dispersion, has the same sign as r²SCAN+rVV10.", "zero_point_term_to_add_eV": {"r²SCAN+rVV10": -0.11}}, {"quantity": "reaction energy before anything leaves", "definition": "The energy of the path's end less that of the reactants apart. At the path's end the acid is a salt, with its proton on N104, 3.4 Å from the halide.", "eV": {"r²SCAN+rVV10": -1.1, "HSE06-D3(BJ)": -1.39, "rev-vdW-DF2": -0.86, "RPBE": 0.58, "ωB97M-V on a cluster": -1.28}, "agreement": "The slab's 3 methods with dispersion agree on the sign, and span 0.53 eV, or 48% of r²SCAN+rVV10's value. RPBE, without dispersion, has the opposite sign to r²SCAN+rVV10.", "zero_point_term_to_add_eV": {"r²SCAN+rVV10": -0.01}}, {"quantity": "desorption energy of what leaves", "definition": "The energy of the products apart less that of the path's end. It includes the surface's relaxation afterwards, and no barrier to it was searched for. At the path's end the acid is a salt, with its proton on N104, 3.4 Å from the halide.", "eV": {"r²SCAN+rVV10": -0.7, "HSE06-D3(BJ)": -0.87, "rev-vdW-DF2": -0.74, "RPBE": -1.35, "ωB97M-V on a cluster": -1.06}, "agreement": "The slab's 3 methods with dispersion agree on the sign, and span 0.17 eV, or 24% of r²SCAN+rVV10's value. RPBE, without dispersion, has the same sign as r²SCAN+rVV10.", "zero_point_term_to_add_eV": {"r²SCAN+rVV10": -0.1}}], "rate_constants": {"about": "log₁₀ of rates in s⁻¹ over one saddle at one site, by harmonic transition-state theory. Each takes its method's energies, and r²SCAN+rVV10's quantum vibrations of the atoms that the zero-point terms cover, with those under 50 cm⁻¹ raised to that. The spread is that of the methods with dispersion. It isn't the whole error, since tunnelling, other paths, anharmonic motion and the other atoms' entropy are left out. None is given where a barrier is too low for the theory, or from a molecule that the method binds by under 3kT. They haven't been checked against measurements, and aren't rates of growth or etching.", "tables": [{"of": "From the path's start over saddle 2. The molecule can desorb instead, so this doesn't rank gases by how readily they react. In HSE06-D3(BJ) and ωB97M-V on a cluster another saddle or minimum gives a larger rise, so there the step is probably slower.", "rates": [{"celsius": 100, "log10_per_second": {"r²SCAN+rVV10": 6.8, "HSE06-D3(BJ)": 9.9, "rev-vdW-DF2": 6.0, "RPBE": null, "ωB97M-V on a cluster": 9.5}, "spread_in_decades": 3.9}, {"celsius": 200, "log10_per_second": {"r²SCAN+rVV10": 7.8, "HSE06-D3(BJ)": 10.3, "rev-vdW-DF2": 7.2, "RPBE": null, "ωB97M-V on a cluster": 10.0}, "spread_in_decades": 3.1}, {"celsius": 300, "log10_per_second": {"r²SCAN+rVV10": 8.5, "HSE06-D3(BJ)": 10.5, "rev-vdW-DF2": 8.0, "RPBE": null, "ωB97M-V on a cluster": 10.3}, "spread_in_decades": 2.5}, {"celsius": 400, "log10_per_second": {"r²SCAN+rVV10": 9.0, "HSE06-D3(BJ)": 10.7, "rev-vdW-DF2": 8.6, "RPBE": null, "ωB97M-V on a cluster": 10.5}, "spread_in_decades": 2.1}]}]}, "states": {"about": "All of these are r²SCAN+rVV10's, unless a key names another method. An atom's number is its place in the cell, and a bonded neighbour is any atom within about 1.3 times the sum of the covalent radii, which at a saddle can be a mere contact. Energies count from the surface before the step, with any arriving gas far away. An imaginary wavenumber is from DFT's curvature along a direction that the optimiser's model gave, so its size is a lower limit. Stiff vibrations are the harmonic ones above 1300 cm⁻¹, of the atoms around the reacting bonds alone. Atoms' moments are Hirshfeld's. A slab's gap and edges are those of the whole thin slab at its k-points, surface states and underside included, so they aren't the material's own. Where a molecule has no bound empty level, its LUMO is a state of its box. The dipole is the whole cell's, and is positive where its positive end is on top.", "in_order": [{"state": "the surface before the step", "is": "a minimum", "lengths_Å": {"N134–H137": 1.01, "H137–N104": 3.8}, "stiff_vibrations_per_cm": [1537, 3419, 3521, 3624], "bonded_neighbours_Å": {"N104": "H128 1.02, Si68 1.71, Si91 1.71", "N134": "H140 1.01, H137 1.01, Si86 1.73", "H137": "N134 1.01"}, "bader_charges_e": {"N104": -2.03, "N134": -1.57, "H137": 0.36}, "gap_eV": {"r²SCAN+rVV10": 3.73, "HSE06-D3(BJ)": 4.21}, "band_edges_from_the_vacuum_eV": {"r²SCAN+rVV10": {"highest_filled": -4.25, "lowest_empty": -0.52}, "HSE06-D3(BJ)": {"highest_filled": -4.84, "lowest_empty": -0.63}}, "dipole_e_Å": 0.76}, {"state": "the arriving gas", "is": "a molecule of MoCl₅", "lengths_Å": {"Mo160–Cl161": 2.24}, "bonded_neighbours_Å": {"Mo160": "Cl165 2.22, Cl164 2.23, Cl161 2.24, Cl163 2.31, Cl162 2.31", "Cl161": "Mo160 2.24"}, "bader_charges_e": {"Mo160": 2.08, "Cl161": -0.39}, "moments_muB": {"molecule": 1.0, "Mo160": 0.79}, "homo_lumo_gap_eV": {"r²SCAN+rVV10": 0.49, "HSE06-D3(BJ)": 1.65}}, {"state": "the path's start", "is": "a minimum", "energy_eV": -1.5, "lengths_Å": {"Mo160–N134": 2.34, "N134–H137": 1.02, "Mo160–Cl161": 2.31, "H137–Cl161": 3.64, "H137–N104": 2.18}, "stiff_vibrations_per_cm": [1568, 3369, 3379, 3453], "bonded_neighbours_Å": {"N104": "H128 1.02, Si68 1.71, Si91 1.72", "N134": "H140 1.02, H137 1.02, Si86 1.80, Mo160 2.34", "H137": "N134 1.02", "Mo160": "Cl164 2.26, Cl165 2.29, Cl161 2.31, Cl163 2.35, Cl162 2.36, N134 2.34", "Cl161": "Mo160 2.31"}, "bader_charges_e": {"N104": -2.02, "N134": -1.51, "H137": 0.43, "Mo160": 2.11, "Cl161": -0.51, "sum over the atoms from the gas": -0.41}, "moments_muB": {"cell": 1.0, "Mo160": 1.06}, "gap_eV": {"r²SCAN+rVV10": 0.03, "HSE06-D3(BJ)": 0.09}, "dipole_e_Å": -0.61}, {"state": "saddle 1", "is": "a saddle", "energy_eV": -1.13, "lengths_Å": {"Mo160–N134": 2.13, "N134–H137": 1.31, "Mo160–Cl161": 2.35, "H137–Cl161": 3.76, "H137–N104": 1.3}, "angles_deg": {"H137–N134–Mo160": 114, "Cl161–Mo160–N134": 86}, "imaginary_wavenumber_per_cm": 1154, "stiff_vibrations_per_cm": [1488, 1604, 3115, 3353], "bonded_neighbours_Å": {"N104": "H128 1.04, H137 1.30, Si68 1.78, Si91 1.79", "N134": "H140 1.03, H137 1.31, Si86 1.79, Mo160 2.13", "H137": "N104 1.30, N134 1.31", "Mo160": "N134 2.13, Cl164 2.29, Cl165 2.30, Cl161 2.35, Cl163 2.35, Cl162 2.35", "Cl161": "Mo160 2.35"}, "bader_charges_e": {"N104": -1.89, "N134": -1.59, "H137": 0.49, "Mo160": 2.17, "Cl161": -0.55}, "moments_muB": {"cell": 1.0, "Mo160": 0.85}, "gap_eV": {"r²SCAN+rVV10": 0.37, "HSE06-D3(BJ)": 1.13}, "dipole_e_Å": -0.66}, {"state": "intermediate 1", "is": "a minimum", "energy_eV": -1.41, "lengths_Å": {"Mo160–N134": 2.01, "N134–H137": 1.94, "Mo160–Cl161": 2.37, "H137–Cl161": 4.12, "H137–N104": 1.04}, "stiff_vibrations_per_cm": [1596, 2959, 3127, 3389], "bonded_neighbours_Å": {"N104": "H137 1.04, H128 1.05, Si68 1.82, Si91 1.84", "N134": "H140 1.02, Si86 1.76, Mo160 2.01", "H137": "N104 1.04", "Mo160": "N134 2.01, Cl164 2.31, Cl165 2.31, Cl161 2.37, Cl162 2.38, Cl163 2.39", "Cl161": "Mo160 2.37"}, "bader_charges_e": {"N104": -1.78, "N134": -1.58, "H137": 0.46, "Mo160": 2.19, "Cl161": -0.58}, "moments_muB": {"cell": 1.0, "Mo160": 0.86}, "gap_eV": {"r²SCAN+rVV10": 0.56, "HSE06-D3(BJ)": 1.72}, "dipole_e_Å": -1.06}, {"state": "saddle 2", "is": "a saddle", "energy_eV": -1.08, "lengths_Å": {"Mo160–N134": 1.88, "N134–H137": 2.17, "Mo160–Cl161": 3.3, "H137–Cl161": 3.41, "H137–N104": 1.03}, "angles_deg": {"H137–N134–Mo160": 118, "Cl161–Mo160–N134": 61}, "imaginary_wavenumber_per_cm": 46, "stiff_vibrations_per_cm": [1565, 2651, 3210, 3333], "bonded_neighbours_Å": {"N104": "H137 1.03, H128 1.04, Si68 1.84, Si91 1.86", "N134": "H140 1.06, Si86 1.78, Mo160 1.88", "H137": "N104 1.03", "Mo160": "N134 1.88, Cl165 2.26, Cl164 2.27, Cl163 2.34, Cl162 2.37", "Cl161": "none"}, "bader_charges_e": {"N104": -1.71, "N134": -1.55, "H137": 0.43, "Mo160": 2.12, "Cl161": -0.73}, "moments_muB": {"cell": 1.0, "Mo160": 0.84}, "gap_eV": {"r²SCAN+rVV10": 1.31, "HSE06-D3(BJ)": 2.18}, "dipole_e_Å": -0.9}, {"state": "the path's end", "is": "a minimum", "energy_eV": -1.1, "lengths_Å": {"Mo160–N134": 1.85, "N134–H137": 2.25, "Mo160–Cl161": 3.66, "H137–Cl161": 3.36, "H137–N104": 1.03}, "stiff_vibrations_per_cm": [1570, 2338, 3122, 3356], "bonded_neighbours_Å": {"N104": "H137 1.03, H128 1.04, Si68 1.84, Si91 1.86", "N134": "H140 1.09, Si86 1.80, Mo160 1.85", "H137": "N104 1.03", "Mo160": "N134 1.85, Cl164 2.26, Cl165 2.27, Cl163 2.35, Cl162 2.37", "Cl161": "none"}, "bader_charges_e": {"N104": -1.72, "N134": -1.52, "H137": 0.42, "Mo160": 2.1, "Cl161": -0.73}, "moments_muB": {"cell": 1.0, "Mo160": 0.84}, "gap_eV": {"r²SCAN+rVV10": 1.33, "HSE06-D3(BJ)": 2.21}, "dipole_e_Å": -0.83}, {"state": "the surface after the step", "is": "a minimum", "lengths_Å": {"Mo160–N134": 1.72}, "stiff_vibrations_per_cm": [1592, 2944, 3221], "bonded_neighbours_Å": {"N104": "H140 1.03, H128 1.05, Si68 1.82, Si91 1.84", "N134": "Mo160 1.72, Si86 1.75", "Mo160": "N134 1.72, Cl165 2.34, Cl164 2.35, Cl162 2.36, Cl163 2.38"}, "bader_charges_e": {"N104": -1.78, "N134": -1.45, "Mo160": 2.09}, "moments_muB": {"cell": 1.0, "Mo160": 0.84}, "gap_eV": {"r²SCAN+rVV10": 1.89, "HSE06-D3(BJ)": 3.07}, "band_edges_from_the_vacuum_eV": {"r²SCAN+rVV10": {"highest_filled": -5.71, "lowest_empty": -3.82}, "HSE06-D3(BJ)": {"highest_filled": -6.57, "lowest_empty": -3.5}}, "dipole_e_Å": -0.96, "other_bonds_since_the_reactants": "N104–H140 formed, and N134–H140 parted"}, {"state": "the leaving gas", "is": "a molecule of HCl", "lengths_Å": {"H137–Cl161": 1.28}, "stiff_vibrations_per_cm": [2970], "bonded_neighbours_Å": {"H137": "Cl161 1.28", "Cl161": "H137 1.28"}, "bader_charges_e": {"H137": 0.29, "Cl161": -0.29}, "homo_lumo_gap_eV": {"r²SCAN+rVV10": 7.77, "HSE06-D3(BJ)": 8.29}}]}, "structures": {"about": "Positions in Å of the reacting groups and the atoms that hold them, with the vacuum along +z. The slab is periodic in its plane, so two bonded atoms may be printed a cell apart. The minima and saddles are r²SCAN+rVV10's.", "the path's start": "Si68 2.66 7.40 11.56; Si86 1.54 9.85 13.02; Si91 1.13 5.15 13.02; N104 2.17 6.52 12.94; H128 2.93 6.44 13.62; N134 2.01 8.92 14.49; H137 1.54 8.01 14.41; H140 2.99 8.67 14.36; Mo160 2.07 9.16 16.82; Cl161 4.35 9.12 16.42; Cl162 2.23 11.52 16.80; Cl163 2.02 6.81 16.75; Cl164 2.15 9.12 19.08; Cl165 -0.19 9.40 16.63", "saddle 1": "Si68 2.69 7.41 11.53; Si86 1.53 9.80 13.04; Si91 1.10 5.16 13.04; N104 2.19 6.59 13.03; H128 3.04 6.30 13.54; N134 2.10 8.77 14.38; H137 1.94 7.60 13.81; H140 3.12 8.83 14.24; Mo160 2.10 8.71 16.52; Cl161 4.44 8.83 16.34; Cl162 1.97 11.06 16.56; Cl163 2.31 6.37 16.55; Cl164 2.20 8.79 18.80; Cl165 -0.18 8.45 16.48", "saddle 2": "Si68 2.69 7.44 11.52; Si86 1.52 9.90 13.02; Si91 1.08 5.03 13.01; N104 2.10 6.59 13.04; H128 2.89 6.53 13.70; N134 1.93 9.10 14.55; H137 1.47 7.25 13.51; H140 2.88 8.63 14.61; Mo160 1.51 9.21 16.38; Cl161 4.24 7.60 15.46; Cl162 2.47 11.35 16.74; Cl163 0.34 7.19 16.57; Cl164 2.58 8.61 18.29; Cl165 -0.47 10.24 16.72", "the path's end": "Si68 2.69 7.44 11.52; Si86 1.52 9.91 13.02; Si91 1.09 5.04 13.02; N104 2.09 6.60 13.03; H128 2.87 6.59 13.71; N134 1.87 9.14 14.62; H137 1.43 7.25 13.48; H140 2.82 8.63 14.76; Mo160 1.28 9.35 16.37; Cl161 4.27 7.55 15.25; Cl162 2.29 11.46 16.77; Cl163 0.07 7.35 16.57; Cl164 2.51 8.62 18.11; Cl165 -0.69 10.42 16.72"}, "notes_on_the_results": {"doubts": ["Off the path, the search met a minimum at -1.73 eV in r²SCAN+rVV10, in which bonds have already changed (H137–N143 formed, and N134–H137 parted). So there may be an easier way, and no value counts from it.", "The products apart lie below the path's end, so the surface or the molecule has rearranged, and the desorption energy is no plain binding energy.", "By the surface after the step, N134–H140 parted too. The equation doesn't show that, and the energies include it.", "Another proposed path, which might be lower, came to nothing in DFT. It reacted in another way first."]}, "run_times": ["search for the step's paths with the learned potential PET-MAD and D3(BJ) (165 atoms): 14,527 s on 16 vCPUs (AMD EPYC).", "first guesses at the step's saddles with the learned potential PET-MAD and D3(BJ) (165 atoms): 776 s on 16 vCPUs (AMD EPYC).", "searches for saddles and their ends with a learned potential, and not DFT, 3 runs (165 atoms): 42 to 516 s each on one shared H100.", "turning groups about their bonds, with no energies: 4 s on 4 vCPUs (AMD EPYC).", "relaxations with a learned potential, and not DFT, 2 runs (163 to 165 atoms): 47 to 53 s each on one shared H100.", "checks of the proposed structures with the learned potential PET-MAD and D3(BJ), 2 runs (165 atoms): 50 to 403 s each on 8 vCPUs (AMD EPYC).", "r²SCAN+rVV10 relaxation in our DFT code, with the learned potential PET-MAD choosing the steps, 9 runs (159 to 165 atoms): 33 to 440 s each on 16 vCPUs (AMD EPYC).", "r²SCAN+rVV10 single point in our DFT code, with a search for lower electronic states, 14 runs (159 to 165 atoms): 46 to 513 s each on 16 vCPUs (AMD EPYC, Intel Xeon).", "r²SCAN+rVV10 relaxation of a molecule in our DFT code, with the learned potential PET-MAD choosing the steps, 2 runs (2 to 6 atoms): 27 to 71 s each on 8 vCPUs (AMD EPYC).", "r²SCAN+rVV10 single point of a molecule in our DFT code, with a search for lower electronic states, 2 runs (2 to 6 atoms): 25 to 48 s each on 8 vCPUs (AMD EPYC).", "r²SCAN+rVV10 search for saddles and their ends in our DFT code, with the learned potential PET-MAD choosing the steps (165 atoms): 8,456 s on 16 vCPUs (AMD EPYC).", "search for the lowest product with the learned potential PET-MAD and D3(BJ) (165 atoms): 632 s on 16 vCPUs (Intel Xeon).", "rev-vdW-DF2 single point of a molecule in our DFT code, with a search for lower electronic states, 2 runs (2 to 6 atoms): 20 to 30 s each on 8 vCPUs (AMD EPYC).", "RPBE single point of a molecule in our DFT code, with a search for lower electronic states, 2 runs (2 to 6 atoms): 12 to 20 s each on 8 vCPUs (AMD EPYC).", "HSE06-D3(BJ) single point of a molecule in our DFT code, with a search for lower electronic states (6 atoms): 13 s on one H200.", "HSE06-D3(BJ) single point of a molecule in our DFT code, with a search for lower electronic states (2 atoms): 19 s on 8 vCPUs (AMD EPYC).", "rev-vdW-DF2 single point in our DFT code, with a search for lower electronic states, 3 runs (159 to 165 atoms): 39 to 152 s each on 16 vCPUs (AMD EPYC, Intel Xeon).", "RPBE single point in our DFT code, with a search for lower electronic states, 3 runs (159 to 165 atoms): 32 to 90 s each on 16 vCPUs (AMD EPYC, Intel Xeon).", "HSE06-D3(BJ) single point in our DFT code, with a search for lower electronic states, 3 runs (159 to 165 atoms): 13 to 25 s each on one H200.", "rev-vdW-DF2 single points on 5 structures in our DFT code, with a search for lower electronic states (165 atoms): 375 s on 16 vCPUs (AMD EPYC).", "RPBE single points on 5 structures in our DFT code, with a search for lower electronic states (165 atoms): 369 s on 16 vCPUs (AMD EPYC).", "HSE06-D3(BJ) single points on 5 structures in our DFT code, with a search for lower electronic states (165 atoms): 100 s on one H200.", "r²SCAN+rVV10 force constants by finite differences in our DFT code, 8 runs (159 to 165 atoms): 378 to 2,098 s each on 16 vCPUs (AMD EPYC, Intel Xeon).", "r²SCAN+rVV10 force constants by finite differences in our DFT code, 2 runs (2 to 6 atoms): 29 to 450 s each on 8 vCPUs (AMD EPYC, Intel Xeon).", "single points of a molecule or a capped cluster in HSE06-D3(BJ), ωB97M-V, r²SCAN+rVV10, in a triple-zeta basis, in our DFT code, 10 runs (2 to 30 atoms): 4 to 736 s each on 8 vCPUs (AMD EPYC)."]}